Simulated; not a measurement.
{"formula": "C12H11NO3", "space_group": "P-1", "property": "orbital make-up of the electronic states", "method": {"name": "r²SCAN+rVV10, with Löwdin's projections of the states", "program": "our DFT code", "known_error": "In our tests on 61 crystals, our DFT code and VASP agreed within 0.05 eV on a centre and 1 point on a share nine times in ten, but another choice of orbitals often changes a share by 10 to 60% of itself, and typically moves a centre by 0.1 eV, or by 0.3 for an early metal's d and 0.7 for a metal's p."}, "notes": ["Our DFT code projects the states on free atoms' orbitals, made orthogonal by Löwdin's method, and our own script averages over energy, so counts and shares are approximate.", "A shell's centre is the mean energy of the middle 80% of its filled states, over all its element's atoms, and its marks are the means around their 10% and 90% points. Its count includes its share of the bonds, so a formally empty shell has one too.", "What a shell has below the lowest energy that is counted, as in the 2s bands of N, O and F, is left out, so its count can be short.", "Energies are from the valence-band top, and states are counted down to −12 eV. A shell may have gaps between its marks, so its centre is a mean and needn't be a level. Weight in a distant band can pull a mark far out, and the centre too.", "The shares of the highest filled and the lowest empty state are means over any states that are degenerate with them. Those within 0.3 eV can differ, since a flatter band nearby can outweigh that state.", "The rest of the states lies in shells that aren't named, such as most elements' outer s, or in no orbital, as between the atoms.", "The remaining notes are on the crystal's structure and ground state.", "In a crystal of molecules, the gap in r²SCAN+rVV10 was typically 35 to 45% narrower than by G₀W₀ in our tests."], "caution": "The crystal's structure or ground state is in some doubt; see the notes after the results.", "values": {"filled_shells": {"C 2p": {"electrons_per_atom": 2.7, "centre_eV": -4.52, "lower_mark_eV": -8.7, "upper_mark_eV": -0.7}, "H 1s": {"electrons_per_atom": 0.7, "centre_eV": -5.28, "lower_mark_eV": -9.3, "upper_mark_eV": -2.4}, "O 2p": {"electrons_per_atom": 4.5, "centre_eV": -3.28, "lower_mark_eV": -7.1, "upper_mark_eV": -0.6}, "N 2p": {"electrons_per_atom": 3.7, "centre_eV": -4.56, "lower_mark_eV": -9.6, "upper_mark_eV": -0.3}}, "shares_within_0.3_eV_of_the_valence_band_top_percent": {"C 2p": 62, "N 2p": 20, "O 2p": 14, "H 1s": 3, "the rest": 1}, "shares_within_0.3_eV_of_the_conduction_band_bottom_percent": {"C 2p": 75, "O 2p": 19, "H 1s": 2, "N 2p": 1, "the rest": 4}, "shares_of_the_highest_filled_state_percent": {"C 2p": 70, "O 2p": 16, "N 2p": 8, "H 1s": 5, "the rest": 2}, "shares_of_the_lowest_empty_state_percent": {"C 2p": 75, "O 2p": 18, "H 1s": 2, "N 2p": 1, "the rest": 4}}, "structure": {"cell": {"a": 3.877, "b": 10.827, "c": 11.909, "alpha": 105.19, "beta": 87.94, "gamma": 95.24}, "sites": [["C", "2i", -0.0087, 0.2677, 0.4867], ["C", "2i", 0.0587, 0.9437, 0.6474], ["C", "2i", 0.1292, 0.862, 0.5395], ["C", "2i", 0.134, 0.1081, 0.273], ["C", "2i", 0.1886, 0.3451, 0.0471], ["C", "2i", 0.1865, 0.3191, 0.4066], ["C", "2i", 0.2562, 0.2374, 0.299], ["C", "2i", 0.2541, 0.0443, 0.155], ["C", "2i", 0.3616, 0.3667, 0.1461], ["C", "2i", 0.4671, 0.2613, 0.1962], ["C", "2i", 0.4905, 0.4973, 0.2132], ["C", "2i", 0.5418, 0.7182, 0.2277], ["H", "2i", 0.0623, 0.6694, 0.4287], ["H", "2i", 0.1058, 0.2486, -0.0027], ["H", "2i", 0.1494, 0.0447, 0.6694], ["H", "2i", 0.1302, 0.4243, 0.0134], ["H", "2i", 0.2804, 0.8994, 0.4754], ["H", "2i", 0.2815, 0.4196, 0.4286], ["H", "2i", 0.1777, 0.2764, 0.7847], ["H", "2i", 0.2641, 0.7121, 0.7759], ["H", "2i", 0.4283, 0.7835, 0.1868], ["H", "2i", 0.4822, 0.7396, 0.3206], ["H", "2i", 0.436, 0.884, 0.9652], ["O", "2i", 0.2043, 0.9291, 0.1031], ["O", "2i", 0.3269, 0.483, 0.702], ["O", "2i", 0.3943, 0.5914, 0.1701], ["N", "2i", 0.4367, 0.1359, 0.114]], "relaxed_in": "r²SCAN+rVV10", "starting_structure": "a measured one from the Crystallography Open Database"}, "ground_state": {"method": "r²SCAN+rVV10", "program": "our DFT code", "energy_above_hull_meV_per_atom": 204, "magnetic_order": "none"}, "notes_on_the_results": {"notes": ["The remaining notes are on the crystal's structure and ground state.", "Its volume ends 9% smaller and its cell's a ends 7% shorter than in the measured structure from which it began. The calculation leaves out thermal and zero-point expansion."]}, "run_times": {"this_property": ["Our DFT code, r²SCAN+rVV10 single point with density of states (54 atoms, 63 k-points, 420-point k-mesh for the density of states): 91 s on 16 vCPUs (AMD EPYC)."]}}